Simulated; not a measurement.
{"formula": "K2TcBr2Cl4", "space_group": "C2/m", "property": "magnetic ground state among collinear orders", "method": {"name": "r²SCAN+rVV10", "program": "dft", "known_error": "On insulators without a U in our tests, it told rightly whether a magnet has a net moment or is an antiferromagnet in 124 of 135, missed measured ordered moments by 0.4 μB on average, and gave an order to 9 of 22 that really have none. Its competing phases and elements may have used any of our builds. Put on one zero, their energies agreed within 0.13 meV per atom in nine of ten, but about one magnetic run in fifty ended in another state."}, "notes": ["The moments are spins alone, and a site's is that within a sphere whose radius is about 0.4 of its atom's shortest bond. That holds only a third to three quarters of a 4d or 5d ion's spin.", "Without a U, the gap in r²SCAN+rVV10 of a compound with moments on an open d shell can be several times too narrow."], "caution": "Some of these results are doubtful; see the notes after them.", "structure": {"cell": {"a": 12.215, "b": 6.951, "c": 7.034, "beta": 124.98}, "sites": [["K", "4i", 0.2491, 0, 0.7685], ["Tc", "2a", 0, 0, 0], ["Br", "4i", 0.2493, 0, 0.2958], ["Cl", "8j", 0.0228, 0.2394, 0.7871]], "relaxed_in": "r²SCAN+rVV10", "starting_structure": "a calculated one from the Alexandria database"}, "values": {"magnetic_order": "antiferromagnetic", "kind_of_order_is_decided_in_this_method": true, "net_moment_μB_per_formula_unit": 0.0, "site_moments_μB": {"Tc": [2.07, -2.07], "Cl": [0.05, -0.05]}, "list_of_orders": [{"order": "the ground state's order (spins opposed in none of the Tc–Tc pairs at 6.95 Å and 4/5 at 7.03 Å)", "energy_meV_per_magnetic_atom": -11.8}, {"order": "spins opposed in all of the Tc–Tc pairs at 6.95 Å and 3/5 at 7.03 Å", "energy_meV_per_magnetic_atom": -10.2}, {"order": "spins opposed in all of the Tc–Tc pairs at 6.95 Å and 2/5 at 7.03 Å", "energy_meV_per_magnetic_atom": -8.6}, {"order": "spins opposed in none of the Tc–Tc pairs at 6.95 Å and 3/5 at 7.03 Å", "energy_meV_per_magnetic_atom": -7.9}, {"order": "parallel spins", "energy_meV_per_magnetic_atom": 0}]}, "ground_state": {"method": "r²SCAN+rVV10", "program": "dft", "energy_above_hull_meV_per_atom": 4}, "notes_on_the_results": {"notes": ["By their coarse meshes of k-points, the list's energies can be several meV off.", "Spins are parallel out to 6.95 Å, and opposed in 4/5 of the Tc–Tc pairs at 7.03 Å and in none at 9.89 Å. The spins form alternating (100) layers, 5.0 Å apart. With its spins parallel, the net moment is 3.00 μB per formula unit, which counts the spin outside the spheres too.", "This is the lowest state found from seven collinear starts. The list's distances and energies, per Tc, are from rougher runs with fewer k-points, on the structure relaxed from parallel spins. With the full k-points, and relaxed only where that promised a gain, this state lies 11.8 meV per Tc below parallel spins. Relaxing this order promised next to no gain, so its structure is the one to which the parallel start relaxed. The list leaves out the state without moments, which lies at +1501."]}}